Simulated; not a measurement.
{"material": "P-3m1 Ta₂C(01-11) on R-3m PtCoO₂(01-12)", "family": "joints between two conductors", "design": {"substrate": "PtCoO2", "film": "Ta2C", "fit": 1}, "method": "One abrupt interface between two stoichiometric slabs in vacuum, at 0 K, with the film strained to the substrate. Indices are on the axes of each space group's standard setting. Each crystal was relaxed beforehand in r²SCAN+rVV10 in VASP. The learned potential PET-MAD ranked its faces and endings, and with D3 chose the arrangement, and but for magnetic metals and some other magnets set the film's thinning and inner displacements and each slab's far face, which DFT holds as they are. r²SCAN+rVV10 in our DFT code (PAW, 480 eV, dipole correction) relaxed up to 6 Å on each side of the interface, and the same atoms of each slab alone, for up to three pairs of endings. The values are those of the pair with the highest work of separation less the cost of its two cuts, which is the potential's less what the bare slabs gain in DFT.", "check_against_measurements": {"summary": "The works were compared with published values for 30 pairs. The 6 pairs of solid elements, whose values rest on estimated surface energies, were 0.27 J/m² off (root mean square), but the 24 of a metal on a carbide, nitride or boride, mostly measured as liquid drops and then raised by 28% (the median by which the solid metals' calculated surface energies exceed their liquids' measured surface tensions), were 1.3 J/m² too high on average, and their differences hardly beat predicting none (1.15 against 1.26 J/m²). The work functions of 41 faces, nearly all of elements, were 0.31 eV off, and 0.11 eV too low on average. Works between other compounds, and the distance, are unchecked. About a fifth of the library was added after this comparison: most of its magnets, ordered alloys and semimetals, every crystal of over 24 atoms, and those with Pr, Nd or a noble gas.", "properties": {"work of separation": {"bar": "missed, with an error in a change of 1.18 J/m², against a bar of 0.45 and 1.44 for predicting no change", "least_change_taken_as_resolved": "1.45 J/m²"}, "contact potential": {"bar": "missed, with an error in a change of 0.41 eV, against a bar of 0.30 and 0.82 for predicting no change", "least_change_taken_as_resolved": "0.45 eV"}}}, "warnings": ["Nothing tests how far the two crystals would react in time, or whether this interface could be grown. Other faces, endings or oxygen contents can give very different values."], "substrate": {"formula": "PtCoO2", "space_group": "R-3m", "lattice_lengths_A": [2.815, 2.815, 17.819], "face": "(01-12)", "cells_in_the_ending": 1, "outer_planes_before_relaxing": "O, PtCo at 0.5 Å, O at 1.1 Å, O at 2.4 Å", "on_the_relaxed_bare_face": "each element's outermost atom lies at a depth of 0.0 Å for O, 0.5 Å for Co and 0.6 Å for Pt", "bare_work_function_eV": 5.0}, "film": {"formula": "Ta2C", "space_group": "P-3m1", "lattice_lengths_A": [3.103, 3.103, 4.935], "face": "(01-11)", "cells_in_the_ending": 1, "outer_planes_before_relaxing": "TaC, Ta at 0.4 Å, TaC at 2.5 Å, Ta at 2.7 Å", "on_the_relaxed_bare_face": "each element's outermost atom lies at a depth of 0.0 Å for C and 0.1 Å for Ta", "note": "The lattice lengths are the unstrained crystal's, and the bare levels the strained film's.", "bare_work_function_eV": 4.56}, "fit": "4 cells of Ta₂C(01-11) on 4 of PtCoO₂(01-12), with [2-1-10] along [01-1-1], in 69.3 Å² and 140 atoms; the film is strained by +0.2% and −0.8% in the plane and +0.3% along its normal", "values": {"work_of_separation_J_per_m2": 3.18, "shortest_distance_across_A": 2.0, "contact_potential_eV": -0.44}, "standard_errors": {}, "definitions": {"work_of_separation_J_per_m2": "The energy to part the interface into two relaxed slabs, with the film still strained.", "shortest_distance_across_A": "The shortest distance between an atom of the substrate and one of the film.", "contact_potential_eV": "The film's work function less the substrate's, on the bare faces that join."}, "search": ["the learned potential PET-MAD, with D3's dispersion, relaxed 32 placings, and has a work of separation of 3.60 J/m² for this one", "PtCoO₂ ends, before relaxing and in one cell of its face, in O, PtCo at 0.5 Å, O at 1.1 Å, O at 2.4 Å", "Ta₂C ends, before relaxing and in one cell of its face, in TaC, Ta at 0.4 Å, TaC at 2.5 Å, Ta at 2.7 Å"], "other_endings": [], "bonding": "shortest distance across 2.00 Å (Ta–O, the film's atom first); contacts within 1.17 times their covalent radii and 0.7 Å of both atoms' shortest: Ta–O 7.2 per nm² at 2.00–2.75 Å, C–Co 1.4 per nm² at 2.31 Å, Ta–Pt 5.8 per nm² at 2.53–3.12 Å, Ta–Co 4.3 per nm² at 2.65–3.18 Å", "structure": {"cell_A": [[0.0, 6.158, 0.0], [-11.261, 0.0, 0.0], [0.0, 0.0, 35.84]], "symbols": "O Co Pt O O Co Pt O O Co Pt O O Co Pt O O Co Pt O O Co Pt O O Co Pt O O Co Pt O O Co Pt O O Co Pt O O Co Pt O O Co Pt O O Co Pt O O Co Pt O O Co Pt O O Co Pt O O Co Pt O O Co Pt O O Co Pt O O Co Pt O Ta C Ta Ta C Ta Ta C Ta Ta C Ta Ta C Ta Ta C Ta Ta C Ta Ta C Ta Ta C Ta Ta C Ta Ta C Ta Ta C Ta Ta C Ta Ta C Ta Ta C Ta Ta C Ta Ta C Ta Ta C Ta Ta C Ta Ta C Ta", "substrate_atoms": 80, "positions_from_the_learned_potential_A": [[-7.04, 2.41, 6.99], [-8.44, 3.49, 7.5], [-7.04, 0.53, 7.54], [-7.04, 4.72, 7.95], [-8.45, 3.09, 9.3], [-7.04, 4.24, 9.8], [-8.45, 1.15, 9.85], [-8.45, 5.38, 10.34], [-7.04, 3.73, 11.63], [-8.45, 4.87, 12.15], [-7.04, 1.79, 12.15], [-7.04, 6.02, 12.68], [-8.45, 4.36, 13.97], [-7.03, 5.52, 14.5], [-8.47, 2.41, 14.45], [-8.45, 0.49, 15.02], [-7.02, 4.99, 16.31], [-8.43, 6.12, 16.88], [-7.06, 3.04, 16.71], [-7.02, 1.1, 17.3], [-4.22, 2.41, 6.99], [-5.63, 3.49, 7.5], [-4.22, 0.53, 7.54], [-4.22, 4.72, 7.95], [-5.63, 3.09, 9.3], [-4.22, 4.24, 9.8], [-5.63, 1.15, 9.85], [-5.63, 5.38, 10.34], [-4.22, 3.73, 11.63], [-5.63, 4.87, 12.15], [-4.22, 1.79, 12.15], [-4.22, 6.02, 12.69], [-5.61, 4.38, 13.97], [-4.21, 5.53, 14.52], [-5.61, 2.43, 14.44], [-5.62, 0.52, 15.0], [-4.19, 5.06, 16.39], [-5.6, 6.13, 16.92], [-4.28, 3.15, 16.91], [-4.26, 1.22, 17.43], [-1.41, 2.41, 6.99], [-2.81, 3.49, 7.5], [-1.41, 0.53, 7.54], [-1.41, 4.72, 7.95], [-2.81, 3.09, 9.3], [-1.41, 4.24, 9.8], [-2.82, 1.15, 9.85], [-2.81, 5.38, 10.34], [-1.41, 3.73, 11.63], [-2.82, 4.87, 12.15], [-1.41, 1.79, 12.15], [-1.41, 6.02, 12.68], [-2.81, 4.39, 13.99], [-1.41, 5.55, 14.51], [-2.83, 2.46, 14.5], [-2.82, 0.53, 15.05], [-1.4, 5.09, 16.37], [-2.81, 0.07, 16.94], [-1.36, 3.17, 16.77], [-1.37, 1.24, 17.25], [-9.85, 2.41, 6.99], [-11.26, 3.49, 7.5], [-9.85, 0.53, 7.54], [-9.85, 4.72, 7.95], [-11.26, 3.09, 9.3], [-9.85, 4.24, 9.8], [-0.0, 1.15, 9.85], [-11.26, 5.38, 10.34], [-9.85, 3.73, 11.63], [0.0, 4.87, 12.15], [-9.85, 1.79, 12.15], [-9.85, 6.01, 12.69], [-0.01, 4.38, 13.97], [-9.86, 5.51, 14.52], [-11.26, 2.43, 14.44], [-11.24, 0.52, 15.0], [-9.86, 4.98, 16.38], [-11.24, 0.01, 16.95], [-9.85, 3.05, 16.87], [-9.82, 1.09, 17.44], [-9.44, 4.93, 28.81], [-2.35, 4.93, 28.85], [-0.86, 0.31, 28.55], [-2.51, 4.93, 26.55], [-0.98, 0.32, 26.43], [-10.71, 4.94, 26.25], [-1.23, 0.31, 24.24], [-10.95, 4.94, 24.05], [-9.41, 0.34, 23.86], [-11.18, 4.96, 21.85], [-9.65, 0.35, 21.66], [-2.47, 0.31, 21.51], [-9.81, 0.38, 19.42], [-8.29, 1.95, 19.48], [-1.2, 4.88, 19.12], [-3.81, 3.39, 28.81], [-7.98, 3.39, 28.85], [-6.49, 4.93, 28.55], [-8.14, 3.39, 26.55], [-6.61, 4.94, 26.43], [-5.08, 3.4, 26.25], [-6.86, 4.93, 24.24], [-5.32, 3.4, 24.05], [-3.78, 4.95, 23.86], [-5.54, 3.39, 21.86], [-4.01, 4.94, 21.64], [-8.12, 4.98, 21.54], [-4.19, 4.9, 19.48], [-2.66, 0.24, 19.32], [-6.83, 3.47, 19.19], [-9.44, 1.85, 28.81], [-2.35, 1.85, 28.85], [-0.86, 3.39, 28.55], [-2.51, 1.85, 26.55], [-0.98, 3.4, 26.43], [-10.71, 1.86, 26.25], [-1.23, 3.39, 24.24], [-10.95, 1.86, 24.05], [-9.41, 3.42, 23.86], [-11.17, 1.87, 21.86], [-9.64, 3.43, 21.68], [-2.48, 3.38, 21.54], [-9.78, 3.45, 19.51], [-8.3, 4.99, 19.28], [-1.22, 1.85, 19.15], [-3.81, 0.31, 28.81], [-7.98, 0.31, 28.85], [-6.49, 1.85, 28.55], [-8.14, 0.31, 26.55], [-6.61, 1.86, 26.43], [-5.08, 0.32, 26.25], [-6.86, 1.85, 24.24], [-5.32, 0.32, 24.05], [-3.78, 1.88, 23.86], [-5.53, 0.32, 21.86], [-4.01, 1.85, 21.66], [-8.1, 1.89, 21.58], [-4.17, 1.84, 19.42], [-2.68, 3.38, 19.36], [-6.87, 0.38, 19.21]], "relaxed_positions_A": [[-7.04, 2.41, 6.99], [-8.44, 3.49, 7.5], [-7.04, 0.53, 7.54], [-7.04, 4.72, 7.95], [-8.45, 3.09, 9.3], [-7.04, 4.24, 9.8], [-8.45, 1.15, 9.85], [-8.45, 5.38, 10.34], [-7.04, 3.73, 11.63], [-8.45, 4.87, 12.15], [-7.04, 1.79, 12.15], [-7.04, 6.02, 12.68], [-8.45, 4.35, 13.97], [-7.03, 5.52, 14.5], [-8.47, 2.41, 14.45], [-8.46, 0.49, 15.04], [-7.02, 4.99, 16.3], [-8.42, 6.1, 16.94], [-7.06, 3.03, 16.69], [-7.01, 1.1, 17.32], [-4.22, 2.41, 6.99], [-5.63, 3.49, 7.5], [-4.22, 0.53, 7.54], [-4.22, 4.72, 7.95], [-5.63, 3.09, 9.3], [-4.22, 4.24, 9.8], [-5.63, 1.15, 9.85], [-5.63, 5.38, 10.34], [-4.22, 3.73, 11.63], [-5.63, 4.87, 12.15], [-4.22, 1.79, 12.15], [-4.22, 6.02, 12.69], [-5.62, 4.38, 13.97], [-4.22, 5.54, 14.53], [-5.61, 2.43, 14.45], [-5.63, 0.52, 15.01], [-4.19, 5.07, 16.4], [-5.6, 6.13, 16.95], [-4.3, 3.15, 16.92], [-4.28, 1.23, 17.45], [-1.41, 2.41, 6.99], [-2.81, 3.49, 7.5], [-1.41, 0.53, 7.54], [-1.41, 4.72, 7.95], [-2.81, 3.09, 9.3], [-1.41, 4.24, 9.8], [-2.82, 1.15, 9.85], [-2.81, 5.38, 10.34], [-1.41, 3.73, 11.63], [-2.82, 4.87, 12.15], [-1.41, 1.79, 12.15], [-1.41, 6.02, 12.68], [-2.81, 4.4, 13.99], [-1.41, 5.56, 14.53], [-2.83, 2.46, 14.52], [-2.83, 0.54, 15.07], [-1.41, 5.12, 16.39], [-2.82, 0.09, 16.98], [-1.35, 3.18, 16.76], [-1.35, 1.26, 17.23], [-9.85, 2.41, 6.99], [-11.26, 3.49, 7.5], [-9.85, 0.53, 7.54], [-9.85, 4.72, 7.95], [-11.26, 3.09, 9.3], [-9.85, 4.24, 9.8], [-0.0, 1.15, 9.85], [-11.26, 5.38, 10.34], [-9.85, 3.73, 11.63], [0.0, 4.87, 12.15], [-9.85, 1.79, 12.15], [-9.85, 6.02, 12.69], [-0.01, 4.38, 13.97], [-9.86, 5.51, 14.53], [-11.26, 2.43, 14.44], [-11.24, 0.52, 15.01], [-9.86, 4.98, 16.38], [-11.23, 0.01, 16.99], [-9.85, 3.04, 16.88], [-9.82, 1.1, 17.46], [-9.41, 4.94, 28.83], [-2.32, 4.95, 28.87], [-0.84, 0.33, 28.57], [-2.48, 4.94, 26.57], [-0.95, 0.33, 26.45], [-10.68, 4.95, 26.27], [-1.2, 0.32, 24.27], [-10.92, 4.95, 24.07], [-9.38, 0.35, 23.88], [-11.16, 4.97, 21.87], [-9.62, 0.36, 21.69], [-2.44, 0.34, 21.51], [-9.8, 0.39, 19.43], [-8.28, 1.96, 19.5], [-1.16, 4.88, 19.12], [-3.78, 3.41, 28.83], [-7.96, 3.41, 28.87], [-6.47, 4.94, 28.57], [-8.12, 3.4, 26.57], [-6.59, 4.95, 26.45], [-5.05, 3.41, 26.27], [-6.83, 4.94, 24.27], [-5.29, 3.41, 24.07], [-3.75, 4.97, 23.88], [-5.52, 3.41, 21.89], [-3.98, 4.95, 21.67], [-8.09, 4.99, 21.56], [-4.17, 4.9, 19.51], [-2.65, 0.25, 19.28], [-6.81, 3.48, 19.16], [-9.41, 1.87, 28.83], [-2.32, 1.87, 28.87], [-0.84, 3.4, 28.57], [-2.48, 1.87, 26.57], [-0.95, 3.41, 26.45], [-10.68, 1.87, 26.27], [-1.2, 3.4, 24.27], [-10.92, 1.87, 24.07], [-9.38, 3.43, 23.88], [-11.15, 1.88, 21.89], [-9.62, 3.44, 21.72], [-2.45, 3.4, 21.56], [-9.75, 3.47, 19.58], [-8.31, 5.0, 19.25], [-1.19, 1.89, 19.12], [-3.78, 0.33, 28.83], [-7.96, 0.33, 28.87], [-6.47, 1.87, 28.57], [-8.12, 0.33, 26.57], [-6.59, 1.87, 26.45], [-5.05, 0.33, 26.27], [-6.83, 1.86, 24.27], [-5.29, 0.33, 24.07], [-3.75, 1.89, 23.88], [-5.51, 0.34, 21.89], [-3.98, 1.87, 21.69], [-8.08, 1.9, 21.6], [-4.17, 1.85, 19.47], [-2.67, 3.39, 19.37], [-6.85, 0.42, 19.25]], "largest_force_eV_per_A": 0.067}, "run_times": ["structure search with the learned potential PET-MAD and D3 (140 atoms): 350 s on 16 vCPUs (AMD EPYC).", "r²SCAN+rVV10 relaxation of a slab in our DFT code, 3 runs (60 to 140 atoms): 126 to 1,047 s each on 16 vCPUs (Intel Xeon).", "r²SCAN+rVV10 single point of a slab in our DFT code, 3 runs (60 to 140 atoms): 103 to 592 s each on 16 vCPUs (Intel Xeon)."]}